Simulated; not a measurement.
{"material": "amorphous Ge₂₅As₅Se₄₇Te₂₃", "family": "selector and phase-change alloys", "design": {"base": "Se", "second": "As", "second_percent": 5, "third": "Ge", "third_percent": 25, "fourth": "Te", "fourth_percent": 23}, "nominal_atomic_percent": {"As": 5.0, "Ge": 25.0, "Se": 47.0, "Te": 23.0}, "method": "One cell of this glass, which learned potentials quenched from the melt and DFT then relaxed. One cell's values scatter about the glass's. The melts were cooled under a load, which was chosen to bring six trial glasses near their measured densities. So fast a quench leaves more disorder than a real glass has, and the composition may really crystallise or unmix. VASP then calculated the cells in r²SCAN+rVV10 at one k-point, without spin. A cell counts as relaxed if no force is over 0.15 eV/Å. A learned potential proposes how the ions follow a strain or a field, and directions in which it slides are pinned. That can leave one cell's modulus a fifth too high. The moduli are Voigt's averages, an upper bound. Neighbours are counted within 0.4 Å of the sum of their covalent radii but not across four-membered rings, and their means are over the atoms. The mean bond length averages each kind of bond's median. The formation energy is from the elements' crystals and molecules, whose runs had their own cutoff and k-meshes, with no correction. The electrons' responses are plain r²SCAN's. The spectrum is of independent electrons on a finer mesh, with the empty bands raised by HSE06's shift. Tauc's line is fitted where α is 100,000 to 400,000 per cm. The index is at 1550 nm, from that spectrum alone. The index leaves out the defects' absorption, below the Tauc gap or under 0.25 eV in r²SCAN. A nearly gapless cell's index can be a fifth from the others'.", "check_against_measurements": {"summary": "Against measurements on chalcogenide films and glasses, this method's mean error, and its root-mean-square error in a change, were: density 3% low and 4% (32 cases, and 1 with no value); Young's modulus 14% low and 20% (32 cases); index 7% high and 11% (18 cases); dielectric constant κ 4% high and 24% (8 cases, and 2 with no value); Tauc gap 22% low and 29% (27 cases). Over amorphous materials of all sorts, they were 1% high and 2% for 50 bond lengths, and 1% high and 13% for 53 coordination numbers. Between like materials the Tauc gap did no better than predicting no change. There were too few cases to judge dielectric constant κ. No formation energy or thermal conductivity was compared.", "properties": {"density": {"bar": "met", "least_change_taken_as_resolved": "10%"}, "Young's modulus": {"bar": "missed, with an error in a change of 20%, against a bar of 13% and 44% for predicting no change", "least_change_taken_as_resolved": "22%"}, "refractive index": {"bar": "missed, with an error in a change of 11%, against a bar of 3.5% and 22% for predicting no change", "least_change_taken_as_resolved": "13%"}, "mean bond length": {"bar": "missed, with an error in a change of 2.7% among films, against a bar of 2% and 22% for predicting no change", "least_change_taken_as_resolved": "4%"}, "mean coordination number": {"bar": "missed, with an error in a change of 13% (15% among films), against a bar of 10% and 69% for predicting no change", "least_change_taken_as_resolved": "17%"}}, "failed": {"Tauc gap, between like materials": "an error in a change of 29%, against a bar of 9% and 24% for predicting no change"}}, "atoms_in_the_cell": {"As": 6, "Ge": 25, "Se": 47, "Te": 23}, "density_g_per_cm3": 4.577, "youngs_modulus_gpa": 17.306, "mean_coordination": 2.574, "mean_bond_length_angstrom": 2.474, "formation_energy_ev_per_atom": -0.096, "bulk_modulus_gpa": 14.522, "shear_modulus_gpa": 6.649, "failures": [], "structure_from_the_learned_potential": {"cubic_cell_side_angstrom": 14.687, "positions_angstrom": {"As": [[14.576, 5.609, 0.082], [4.776, 3.694, 4.997], [12.982, 1.763, 1.374], [8.698, 9.074, 13.697], [6.808, 5.271, 12.644], [13.937, 0.022, 6.247]], "Ge": [[13.789, 13.53, 12.132], [13.501, 10.955, 14.656], [8.18, 13.712, 3.67], [3.759, 8.442, 10.051], [2.233, 6.957, 12.834], [2.133, 5.977, 3.825], [4.999, 12.747, 5.655], [9.889, 4.746, 8.262], [3.912, 0.667, 0.794], [9.955, 8.739, 8.85], [13.567, 5.331, 2.286], [7.626, 14.489, 1.351], [2.71, 0.577, 6.781], [13.573, 4.394, 7.529], [7.327, 13.185, 12.72], [1.081, 6.017, 9.428], [7.964, 10.875, 10.796], [11.696, 9.08, 1.829], [10.413, 0.035, 5.532], [5.939, 2.085, 12.646], [4.342, 10.857, 8.037], [7.805, 8.114, 2.108], [2.061, 4.449, 0.541], [7.666, 5.081, 5.629], [1.652, 8.294, 6.444]], "Se": [[5.913, 12.037, 11.206], [2.912, 4.683, 13.01], [6.574, 12.684, 0.227], [0.489, 3.784, 9.367], [8.336, 1.031, 4.928], [0.831, 1.787, 5.932], [9.49, 9.808, 2.485], [10.355, 14.154, 7.84], [3.722, 10.713, 5.76], [9.949, 4.4, 5.901], [4.149, 0.616, 13.078], [11.936, 5.005, 9.343], [6.194, 3.683, 6.949], [3.592, 5.587, 1.985], [1.193, 8.128, 4.019], [11.047, 8.841, 10.977], [14.479, 6.901, 7.629], [7.804, 0.733, 12.024], [5.582, 12.889, 7.963], [11.79, 3.762, 1.997], [2.475, 10.401, 9.48], [8.743, 10.778, 8.552], [10.22, 12.673, 4.352], [12.158, 9.014, 14.168], [4.009, 0.049, 4.868], [1.368, 13.005, 12.608], [0.317, 4.416, 3.942], [4.107, 8.34, 12.386], [5.889, 1.386, 1.924], [12.503, 13.016, 14.057], [6.655, 8.758, 0.143], [14.122, 1.213, 11.982], [12.39, 10.384, 5.945], [13.247, 10.815, 2.332], [7.641, 8.649, 11.616], [6.57, 12.0, 4.081], [0.42, 7.282, 11.331], [11.163, 0.305, 1.929], [5.716, 9.117, 8.904], [6.731, 4.322, 3.596], [8.94, 2.808, 9.347], [3.564, 5.666, 5.688], [9.396, 12.11, 12.24], [6.053, 8.138, 3.647], [12.352, 1.28, 4.91], [3.417, 6.293, 9.142], [6.438, 3.626, 14.379]], "Te": [[7.238, 7.635, 5.884], [9.564, 0.855, 14.649], [11.964, 7.048, 3.364], [9.352, 4.76, 12.095], [8.454, 5.637, 1.549], [2.526, 0.193, 10.323], [1.08, 10.548, 13.428], [0.419, 12.699, 4.787], [12.523, 2.463, 13.552], [10.028, 6.569, 14.082], [5.787, 3.796, 10.699], [8.228, 6.696, 8.781], [12.689, 12.637, 9.915], [1.8, 2.025, 1.462], [3.261, 12.914, 1.442], [13.164, 9.95, 9.956], [1.202, 7.872, 0.372], [11.216, 8.27, 6.616], [1.603, 13.376, 8.165], [0.666, 13.53, 2.079], [0.036, 10.456, 7.059], [3.913, 1.976, 8.598], [11.194, 1.569, 8.977]]}}, "structure_relaxed_by_dft": {"cubic_cell_side_angstrom": 14.787, "positions_angstrom": {"As": [[14.735, 5.629, 0.086], [4.756, 3.741, 5.074], [12.966, 1.898, 0.867], [8.781, 9.116, 13.805], [6.847, 5.288, 12.792], [14.072, 0.268, 6.213]], "Ge": [[13.905, 13.579, 12.179], [13.626, 10.972, 14.715], [8.25, 13.87, 3.761], [3.753, 8.51, 10.155], [2.308, 7.009, 12.931], [2.121, 6.049, 3.873], [5.071, 12.841, 5.815], [9.942, 4.762, 8.308], [3.935, 0.697, 0.819], [9.996, 8.798, 8.886], [13.647, 5.389, 2.249], [7.63, 14.53, 1.443], [2.732, 0.552, 6.906], [13.7, 4.444, 7.618], [7.275, 13.126, 12.892], [1.1, 6.049, 9.536], [7.958, 10.808, 10.913], [11.823, 9.104, 1.805], [10.614, 0.218, 5.432], [6.058, 2.02, 12.795], [4.366, 10.917, 8.163], [7.85, 8.274, 2.128], [2.145, 4.51, 0.593], [7.658, 5.13, 5.694], [1.672, 8.357, 6.522]], "Se": [[5.878, 11.892, 11.415], [3.026, 4.741, 13.166], [6.511, 12.743, 0.326], [0.442, 3.832, 9.542], [8.481, 1.159, 4.909], [1.003, 1.933, 5.99], [9.611, 9.905, 2.385], [10.612, 14.308, 7.711], [3.807, 10.792, 5.866], [9.938, 4.394, 5.943], [4.223, 0.592, 13.217], [11.996, 5.12, 9.346], [6.159, 3.798, 7.044], [3.623, 5.708, 2.049], [1.179, 8.195, 4.11], [11.108, 8.878, 11.001], [14.6, 6.951, 7.754], [7.817, 0.535, 12.123], [5.546, 12.982, 8.151], [11.895, 3.839, 1.823], [2.483, 10.463, 9.586], [8.736, 10.823, 8.655], [10.404, 12.947, 4.225], [12.318, 8.996, 14.253], [4.033, 0.003, 4.983], [1.363, 13.095, 12.754], [0.292, 4.47, 3.909], [4.176, 8.387, 12.484], [5.917, 1.399, 1.964], [12.594, 13.003, 14.077], [6.718, 8.888, 0.135], [14.204, 1.175, 11.993], [12.539, 10.451, 5.902], [13.374, 10.839, 2.31], [7.767, 8.557, 11.713], [6.772, 12.093, 4.37], [0.504, 7.385, 11.422], [11.358, 0.401, 1.848], [5.726, 9.147, 9.008], [6.684, 4.408, 3.664], [9.107, 2.775, 9.426], [3.513, 5.685, 5.769], [9.354, 12.063, 12.399], [6.139, 8.307, 3.7], [12.51, 1.544, 4.835], [3.43, 6.353, 9.234], [6.575, 3.589, 14.513]], "Te": [[7.326, 7.695, 5.934], [9.609, 0.523, 14.703], [11.99, 7.052, 3.346], [9.393, 4.829, 12.224], [8.393, 5.768, 1.565], [2.533, 0.088, 10.45], [1.114, 10.59, 13.495], [0.214, 13.028, 4.693], [12.142, 2.17, 13.137], [10.09, 6.574, 14.276], [5.917, 3.738, 10.852], [8.261, 6.72, 8.816], [12.78, 12.684, 9.989], [1.873, 2.107, 1.545], [3.219, 13.065, 1.478], [13.191, 9.976, 9.957], [1.232, 7.909, 0.351], [11.289, 8.379, 6.659], [1.487, 13.488, 8.245], [0.566, 13.66, 1.976], [0.066, 10.523, 7.003], [3.886, 1.94, 8.755], [11.362, 1.592, 8.965]]}}, "run_times": ["melt and quench on a learned NEP in LAMMPS, and an anneal on PET-MAD-S 1.6, 6 runs (99 to 101 atoms): 817 to 924 s each on 4 vCPUs (AMD EPYC).", "r²SCAN+rVV10 relaxation in VASP, 6 runs (99 to 101 atoms): 626 to 1,415 s each on 16 vCPUs (AMD EPYC, Intel Xeon).", "r²SCAN response to a field in VASP, 4 runs (99 to 101 atoms): 1,009 to 3,460 s each on 16 vCPUs (AMD EPYC, Intel Xeon).", "r²SCAN+rVV10 force constants in VASP, 4 runs (99 to 101 atoms): 547 to 832 s each on 16 vCPUs (AMD EPYC, Intel Xeon).", "r²SCAN+rVV10 elastic constants in VASP, 6 runs (99 to 101 atoms): 706 to 1,048 s each on 16 vCPUs (AMD EPYC, Intel Xeon).", "HSE06 levels in VASP, 4 runs (99 to 101 atoms): 148 to 216 s each on 16 vCPUs (AMD EPYC, Intel Xeon).", "r²SCAN optical spectrum in VASP, 4 runs (99 to 101 atoms): 514 to 661 s each on 16 vCPUs (AMD EPYC)."]}